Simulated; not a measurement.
{"conductor": "Ta (bcc)", "boundary": "Σ57 (774)[1-10] symmetric tilt boundary", "disorientation_deg": 44.0, "series": ["The resistance of grain boundaries in Ta (bcc): symmetric tilt about [1-10]", "The resistance of the Σ57 (774)[1-10] symmetric tilt boundary in cubic conductors"], "method": "Landauer transmission at zero bias between two semi-infinite perfect crystals, from plane-wave PAW DFT in our DFT code, in r²SCAN, PBEsol, LAK (the meta-GGA of Lebeda, Aschebrock and Kümmel) and PBEsol+SOC (with spin–orbit coupling), all on one structure. The junction's potential comes from a slab of 155 atoms, with about 15 Å or more of each crystal, k-points that span 38 Å or more, a Gaussian smearing of 0.1 eV and no search for lower electronic states. Each crystal's potential comes from a bulk run of its own. The plane waves fade out smoothly around 330 eV in r²SCAN, 300 eV in PBEsol, 570 eV in LAK and 300 eV in PBEsol+SOC. The conductance per area, G, is averaged over the electrons' energies at 300 K, with the atoms at rest, and is summed over 171 inequivalent k-points in r²SCAN, which the program refined. With G₁ and G₂ the perfect crystals' ballistic conductances, the specific resistance is 1/G − (1/G₁ + 1/G₂)/2, a formula that takes the arriving electrons' directions to be randomised. 1 fΩ m² is 10⁻¹⁵ Ω m². In r²SCAN, PBEsol, LAK and PBEsol+SOC we left out the program's second self-consistent run, at 300 K and on refined k-points.", "structure_found_by": "The clean boundary is flat, ordered and at 0 K. 1,158 trials on interatomic potentials, ranked by the learned potential PET-MAD, proposed its forms. r²SCAN relaxed the best in a periodic bicrystal, whose boundaries are about 12 Å apart, and this is the lowest that ended soundly, or the simplest that ties with it. It was then set between two perfect crystals at r²SCAN's lattice, which were held at the offset of that bicrystal's grains, and r²SCAN relaxed the 18 Å between them again, in a slab with about 7 Å or more of each.", "tests": "On 15 ordered grain boundaries in 11 conductors, 25 Å of each crystal in the slab changed the resistance by at most 0.5%. Relaxing a region about 10 Å thicker around each of those boundaries changed its resistance by at most 2%. As a second code, SIESTA with TBtrans repeated 200 of our smaller ordered boundaries in PBEsol, on the same structures and by the same formula. Of those, 95 had a guest, and 183 were drawn at random. It gave no result on 2 more. Our DFT code's whole resistance differed from SIESTA's by a median 1.3%, and by at most 20%.", "lab_check": "This method missed its lab check. As a share of what measured polycrystals show for each boundary crossed, which is itself uncertain by up to twofold, the median resistance of clean coincidence boundaries was about 90% in Al, 20% in Cu and 20% in Ni. Against less certain measurements it was about 50% in Au and 80% in Mo. Aluminium's coherent twin resisted 9 times as much as in its one measurement, in each of two programs. Earlier studies by this method missed too, as real boundaries in bulk metals resisted more than the calculated ones.", "doubts": ["Some of these results are doubtful; see the notes after them."], "results": {"r²SCAN": {"specific_resistance_fOhm_m2": 0.667, "conductance_per_fOhm_m2": 0.7995, "perfect_crystal's_ballistic_conductance_per_fOhm_m2": 1.71, "percent_of_channels_reflected": 53.3, "program's_estimate_of_the_k_sum's_error_in_the_conductance_percent": 0.8}, "PBEsol": {"specific_resistance_fOhm_m2": 0.618, "conductance_per_fOhm_m2": 0.8431, "perfect_crystal's_ballistic_conductance_per_fOhm_m2": 1.76, "percent_of_channels_reflected": 52.1, "program's_estimate_of_the_k_sum's_error_in_the_conductance_percent": 0.6}, "LAK": {"specific_resistance_fOhm_m2": 0.753, "conductance_per_fOhm_m2": 0.733, "perfect_crystal's_ballistic_conductance_per_fOhm_m2": 1.64, "percent_of_channels_reflected": 55.2, "program's_estimate_of_the_k_sum's_error_in_the_conductance_percent": 0.8}, "PBEsol+SOC": {"specific_resistance_fOhm_m2": 0.633, "conductance_per_fOhm_m2": 0.831, "perfect_crystal's_ballistic_conductance_per_fOhm_m2": 1.75, "percent_of_channels_reflected": 52.6, "program's_estimate_of_the_k_sum's_error_in_the_conductance_percent": 0.8}}, "range_across_methods_as_percent_of_their_mean": 20.2, "resistivity_that_one_such_boundary_across_a_line_every_10_nm_would_add_uOhm_cm": {"r²SCAN": 6.67, "PBEsol": 6.18, "LAK": 7.53, "PBEsol+SOC": 6.33}, "copper_calculated_likewise": {"boundary": "Σ5 (210)[001] symmetric tilt boundary", "specific_resistance_fOhm_m2": {"r²SCAN": 0.142, "PBEsol": 0.14, "LAK": 0.146}, "this_boundary's_over_that": {"r²SCAN": 4.7, "PBEsol": 4.4, "LAK": 5.2}}, "the_boundary": {"about": "In r²SCAN, for the clean boundary in the periodic bicrystal. A bond joins atoms within 3.99 Å. An atom is disturbed if its neighbours lie, as a root mean square, over a tenth of the shortest bond from their places in either grain.", "lattice_constants_A": [3.305, 3.305, 3.305], "energy_J_m2": 1.483, "excess_volume_A3_per_A2": 0.13, "repeat's_area_A2": 58.3, "the_boundary's_plane_is": "a mirror", "disturbed_atoms_per_nm2": 25.7, "net_bonds_missing_per_nm2": 6.9, "shortest_distances_A": {"bicrystal": {"Ta–Ta": 2.52}, "bulk": {"Ta–Ta": 2.86}}}, "its_electrons": {"method": "r²SCAN", "percent_reflected_at_0.15_eV_below_the_Fermi_level_at_it_and_0.15_eV_above": [55, 53, 53], "least_and_most_Bader_charge_e": {"between_the_crystals": {"Ta": [-0.41, 0.28]}, "in_the_lower_crystal": {"Ta": 0.0}}}, "structure": {"repeat_in_the_plane_A": [[4.6737, 0.0, 0.0], [2.3369, 12.4754, 0.0]], "lower_crystal": {"fills_the_heights_below_A": 3.004, "vectors_A": [[-4.6737, 0.0, 0.0], [-2.3369, -12.4754, 0.0], [0.0, 5.4717, 0.3095]], "atoms_A": [["Ta", 1.168, 3.502, 5.944]]}, "atoms_between_A": [["Ta", 1.168, 4.164, 3.158], ["Ta", 5.842, 9.631, 3.455], ["Ta", 3.505, 2.634, 3.791], ["Ta", 3.505, 8.089, 4.088], ["Ta", 1.168, 1.115, 4.391], ["Ta", 5.842, 6.549, 4.716], ["Ta", 5.842, 12.053, 5.022], ["Ta", 3.505, 5.032, 5.347], ["Ta", 3.505, 10.51, 5.61], ["Ta", 1.168, 3.515, 5.976], ["Ta", 5.842, 8.971, 6.24], ["Ta", 3.505, 2.013, 6.59], ["Ta", 3.505, 7.429, 6.87], ["Ta", 1.168, 0.489, 7.124], ["Ta", 1.168, 5.896, 7.538], ["Ta", 5.842, 11.405, 7.775], ["Ta", 3.505, 4.37, 8.144], ["Ta", 3.505, 9.855, 8.312], ["Ta", 1.168, 2.907, 8.847], ["Ta", 5.842, 8.322, 9.04], ["Ta", 3.505, 1.356, 9.353], ["Ta", 3.505, 6.744, 9.59], ["Ta", 3.505, 12.345, 9.762], ["Ta", 1.168, 5.292, 10.506], ["Ta", 5.842, 10.747, 10.601], ["Ta", 3.505, 3.659, 10.863], ["Ta", 3.505, 9.14, 10.912], ["Ta", 1.168, 2.324, 12.198], ["Ta", 5.842, 7.825, 12.198], ["Ta", 3.505, 0.779, 12.198], ["Ta", 3.505, 6.196, 12.198], ["Ta", 3.505, 11.712, 12.198], ["Ta", 3.505, 9.14, 13.483], ["Ta", 3.505, 3.659, 13.533], ["Ta", 5.842, 10.747, 13.795], ["Ta", 1.168, 5.292, 13.889], ["Ta", 3.505, 12.345, 14.634], ["Ta", 3.505, 6.744, 14.806], ["Ta", 3.505, 1.356, 15.042], ["Ta", 5.842, 8.322, 15.355], ["Ta", 1.168, 2.907, 15.549], ["Ta", 3.505, 9.855, 16.084], ["Ta", 3.505, 4.37, 16.252], ["Ta", 5.842, 11.405, 16.621], ["Ta", 1.168, 5.896, 16.857], ["Ta", 1.168, 0.489, 17.272], ["Ta", 3.505, 7.429, 17.526], ["Ta", 3.505, 2.013, 17.806], ["Ta", 5.842, 8.971, 18.155], ["Ta", 1.168, 3.515, 18.419], ["Ta", 3.505, 10.51, 18.786], ["Ta", 3.505, 5.032, 19.049], ["Ta", 5.842, 12.053, 19.373], ["Ta", 5.842, 6.549, 19.68], ["Ta", 1.168, 1.115, 20.005], ["Ta", 3.505, 8.089, 20.308], ["Ta", 3.505, 2.634, 20.605], ["Ta", 5.842, 9.631, 20.941], ["Ta", 1.168, 4.164, 21.238]], "upper_crystal": {"fills_the_heights_above_A": 21.392, "vectors_A": [[4.6737, 0.0, 0.0], [2.3369, 12.4754, 0.0], [0.0, -5.4717, 0.3095]], "atoms_A": [["Ta", 5.842, 8.974, 18.142]]}}, "notes_on_the_results": {"doubts": ["In the transmission's longer slab r²SCAN leaves a force of 0.12 eV/Å on a relaxed atom."]}, "run_times": ["r²SCAN relaxation between two leads, in our DFT code (105 atoms): 23 s on one H100.", "r²SCAN transmission in our DFT code (155 atoms): 161 s on one H100.", "PBEsol transmission in our DFT code (155 atoms): 124 s on one H100.", "LAK transmission in our DFT code (155 atoms): 108 s on one H100.", "PBEsol+SOC transmission in our DFT code (155 atoms): 701 s on one H100."]}